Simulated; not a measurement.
{"formula": "Ag3CuSe2", "space_group": "I4_132", "property": "band gap under pressure", "method": {"name": "r²SCAN, from cells of slightly less and more volume with the shape and atoms relaxed, at 0 K", "program": "dft", "known_error": "In our tests of r²SCAN on nine mostly stiff crystals without moments, the gap's dE/d ln V was on average 1.0 eV from the measured one and its dE/dP 7 meV per GPa, though a soft crystal's error per GPa can be many times that."}, "notes": ["The remaining notes are on the crystal's structure and ground state.", "r²SCAN puts Cu's and Ag's filled d levels too high, so such a compound's gap is typically 0.6 to 1.1 eV too narrow, and can close."], "caution": "Some of these results are doubtful; see the notes after them.", "structure": {"cell": {"a": 9.941}, "sites": [["Ag", "24f", 0.3585, 0, 0.25], ["Cu", "8a", 0.125, 0.125, 0.125], ["Se", "16e", 0.2596, 0.2596, 0.2596]], "relaxed_in": "r²SCAN", "starting_structure": "a guess, made by putting other elements into another crystal's structure, and relaxing or resizing it with learned potentials"}, "values": {"gap_slope_with_pressure_meV_per_GPa": -2.3, "gap_slope_with_log_volume_eV": 0.11, "least_direct_gap_slope_with_log_volume_eV": 0.11, "hydrostatic_bulk_modulus_GPa": 49.3}, "ground_state": {"method": "r²SCAN", "program": "dft", "energy_above_hull_meV_per_atom": 5, "band_gap_eV": 0.17, "magnetic_order": "none"}, "notes_on_the_results": {"notes": ["With 1% less and more volume (steps of 0.01 in ln V), and the shape and atoms relaxed, the pressure changes by +0.51 and −0.47 GPa, which is a bulk modulus of 49.3 GPa.", "The r²SCAN gap changes by −1 meV when squeezed and by +1 meV when stretched, so dE/d ln V is 0.11 eV and dE/dP is −2.3 meV per GPa.", "The gap stays direct, so the least direct gap has nearly the same slope.", "A slope of under 1 eV in the volume is within the method's error, so even its sign is unsure."]}, "run_times": {"this_property": ["r²SCAN relaxation in a fixed cell, 3 runs (24 atoms, 5×5×5 k-mesh): from 31 s (1 step) to 40 s (4 steps) on 16 vCPUs, summing to 1.8 min.", "r²SCAN single point with band energies, 2 runs (24 atoms, 4×4×4 k-mesh, bands at 32 k-points): 24 to 26 s each on 16 vCPUs (Intel Xeon).", "Together these used 41 vCPU-minutes."]}}